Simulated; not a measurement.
{"material": "amorphous SiO₂/largely crystalline HfO₂ with an oxide layer of 75% Zr and 25% Al", "family": "dipole layers between amorphous silica and largely crystalline hafnia", "design": {"dopant": "Zr", "codopant": "Al", "share": 25}, "added_cations_1e14_per_cm2": {"Al": 1.81, "Zr": 5.44}, "method": "Learned potentials made this structure. NEP89 quenched the two films, and PET-MAD relaxed them, and then, with every mass set to 25 u, melted the middle of the stack at 5000 K, held it at 3200 K for 4.5 ps, cooled it to 1400 K in 9 ps and then to 100 K, and relaxed it. r²SCAN at 500 eV (PAW, Γ point, dipole correction) then relaxed it for up to 12 steps, towards 0.12 eV/Å. Atoms tagged 0 stayed where the potentials put them, and those tagged 2 moved as one body. The undoped stacks' and crystalline oxides' values were calculated beforehand in the DFT code, with the same PAW files. A threshold shift is the vacuum step of a blank, which is the same stack with a layer of HfO₂, less this stack's.", "check_against_measurements": "This method missed its check: for six elements, differences between mean shifts were 0.32 V off, where 0.25 was allowed and predicting no change gives 0.44. That supports a large change's direction, and not its size. The other quantities are unchecked. Measured with Al alone, in other stacks: +40 mV for each 10¹⁴/cm² (Suarez-Segovia et al., IEEE Electron Device Letters), and +0.12 V for 0.56 nm of its oxide (Zheng et al., IEEE Transactions on Electron Devices, 2022). No measured shift was compared for Zr.", "limits": "There is no silicon channel, gate metal or fixed charge, and the layer was put at the interface by hand. The potentials have no explicit long-range electrostatics. PET-MAD's energies favour large dipoles more than r²SCAN's do, so it probably exaggerates differences between layers. The slab's free faces can set its gap. The melt's height is fixed by an assumed volume for each oxide, which the added thickness mostly repeats.", "note": "This is one small glass. Its step scatters from glass to glass by 0.6 to 1.2 V, depending on the layer, so only the mean of many is a prediction. A state's shares are as the DFT code divides it among the atoms, and another division would give other shares.", "zero_of_the_shifts": "The blank only adds HfO₂ to HfO₂, which should shift nothing, yet its vacuum step lies 0.26 ± 0.05 V from that of the stack with no layer, for an unknown cause. So the zero of these shifts is unsure by about that much, and those from the blank were mostly more negative than the measured ones. This layer's mean shift is negative from the blank and positive from the stack with no layer, so the calculation doesn't show which way it moves a threshold.", "threshold_shift_of_all_cells_V": {"mean": -0.049, "standard_error": 0.066, "cells": 128, "mean_from_the_stack_with_no_layer": 0.216}, "r2SCAN": {"vacuum_step_hafnia_less_silica_eV": -2.146, "slab_gap_eV": 4.021, "highest_filled_state_shares": {"Si": 0.02, "O": 0.96, "Hf": 0.02, "Zr": 0.01, "Al": 0.0}, "lowest_empty_state_shares": {"Si": 0.0, "O": 0.37, "Hf": 0.44, "Zr": 0.18, "Al": 0.0}, "threshold_shift_V": 0.53, "largest_force_left_eV_per_angstrom": 0.083, "dopants": {"Al": {"effective_coordination_number": 4.15, "oxygen_bond_angstrom": 1.789, "share_of_its_oxygens_on_Si": 0.33, "share_of_its_oxygens_on_Hf": 0.56}, "Zr": {"effective_coordination_number": 5.03, "oxygen_bond_angstrom": 2.059, "share_of_its_oxygens_on_Si": 0.19, "share_of_its_oxygens_on_Hf": 0.69}}, "Si_O_Si_bridges": 44, "oxygens_on_one_Si": 8, "O_O_bonds": 0}, "structure_from_the_learned_potentials": {"cell_angstrom": [10.5, 10.5, 29.0], "elements": "Si O Si O O O O O O Si O O O O Si Si O Si O Si O O O O Si O Si Si O O Si O O Si Si Si O O O Si O Si O O O Si Si Si Si O O O O O O O O O O O Si Si O O Si O O Si O O O O Hf O O O O O O O O O O O Hf Hf Hf O Hf O O O O O Hf Hf O O Hf O Hf O O O Hf O O O O Hf Hf O O Hf O O O O Hf Hf O O Hf Hf O O Hf O O Hf O O O Hf Hf O O O Hf O Hf O Hf O O O Zr O O Zr O Al O O Zr O Zr O Zr O O Al O O Zr O O", "tags": "11101010110010101110000110000110000010011010110111100110111000100001110011112122211211121222111221212222121122212221211121121112211112211221222211111111111111111111111", "positions_angstrom": [[4.551, 0.53, 12.53], [0.133, 0.83, 10.337], [2.504, 9.212, 11.752], [9.895, 1.526, 6.146], [7.619, 3.25, 11.72], [2.95, 8.216, 5.424], [3.149, 8.281, 12.91], [3.954, 6.67, 8.848], [8.013, 5.779, 12.602], [0.229, 0.621, 11.973], [7.539, 0.433, 5.377], [5.524, 9.154, 5.348], [2.238, 8.271, 10.487], [8.316, 4.594, 7.789], [6.569, 9.272, 10.927], [4.426, 3.384, 8.671], [2.951, 3.853, 12.288], [6.978, 5.282, 8.534], [1.824, 2.736, 10.322], [0.412, 2.685, 6.689], [1.203, 8.597, 7.335], [1.874, 0.763, 8.313], [1.94, 2.366, 6.272], [6.389, 6.781, 8.102], [7.589, 7.362, 13.233], [10.326, 4.081, 6.124], [7.068, 9.426, 5.819], [8.041, 10.284, 8.418], [0.317, 2.795, 8.318], [5.503, 8.548, 9.948], [1.495, 3.222, 11.844], [9.375, 7.399, 7.369], [2.1, 6.208, 6.918], [9.219, 7.242, 5.752], [4.06, 9.236, 6.078], [2.875, 1.327, 7.123], [1.102, 1.84, 12.626], [3.12, 4.274, 8.343], [8.546, 5.795, 5.426], [7.091, 4.748, 11.592], [6.004, 10.408, 11.987], [1.636, 7.568, 6.145], [7.257, 8.158, 11.867], [5.764, 4.244, 8.318], [7.312, 5.377, 10.123], [4.447, 3.478, 11.787], [8.265, 1.59, 6.254], [5.102, 7.763, 8.575], [0.988, 7.22, 10.442], [4.542, 3.05, 10.234], [7.618, 10.062, 9.956], [0.289, 7.352, 5.219], [3.415, 0.221, 6.079], [0.378, 6.858, 11.857], [3.48, 10.487, 11.411], [9.588, 9.929, 8.083], [6.352, 7.333, 14.293], [4.921, 2.123, 12.561], [9.229, 0.536, 12.543], [7.849, 1.303, 7.833], [10.303, 8.498, 8.132], [2.657, 5.803, 8.392], [1.504, 5.982, 9.518], [7.112, 9.356, 7.451], [8.732, 4.411, 6.245], [4.313, 8.902, 7.629], [8.168, 8.371, 5.217], [1.023, 1.744, 9.332], [1.08, 9.782, 12.314], [10.327, 8.017, 9.648], [4.19, 2.051, 7.769], [7.878, 3.098, 5.753], [4.159, 9.946, 18.207], [5.509, 4.705, 12.047], [0.999, 5.841, 20.083], [6.03, 8.942, 18.223], [0.798, 4.192, 23.782], [5.802, 3.692, 18.911], [4.3, 4.192, 23.782], [0.8, 9.441, 23.782], [9.552, 1.783, 21.773], [4.314, 0.816, 20.095], [10.121, 5.616, 14.48], [7.8, 9.44, 23.781], [8.031, 9.652, 18.066], [9.648, 7.335, 15.805], [6.011, 7.4, 19.701], [4.301, 9.441, 23.782], [2.656, 7.199, 19.712], [6.051, 9.758, 21.962], [6.048, 1.785, 21.773], [9.551, 9.758, 21.961], [7.97, 8.333, 19.653], [4.215, 8.549, 19.825], [9.315, 4.15, 15.629], [2.549, 8.29, 23.353], [4.297, 7.001, 23.72], [2.873, 3.506, 18.607], [9.551, 3.041, 23.355], [8.075, 3.083, 19.424], [4.3, 5.626, 22.252], [7.802, 4.191, 23.783], [7.802, 6.999, 23.723], [4.302, 1.751, 23.729], [9.626, 7.087, 19.663], [2.55, 4.51, 21.964], [4.356, 5.97, 20.079], [9.84, 8.32, 17.844], [9.551, 4.505, 21.96], [6.05, 3.04, 23.356], [9.551, 8.29, 23.353], [7.791, 0.539, 20.144], [0.8, 6.999, 23.726], [4.302, 0.379, 22.257], [2.544, 7.036, 21.768], [4.874, 1.328, 17.805], [0.801, 1.75, 23.728], [0.179, 3.465, 16.834], [7.632, 4.781, 18.305], [0.813, 9.688, 18.534], [2.552, 1.788, 21.774], [4.82, 3.743, 16.252], [9.514, 1.78, 19.657], [2.55, 3.042, 23.357], [0.822, 0.52, 20.166], [0.808, 8.333, 19.979], [2.418, 1.87, 19.644], [6.052, 4.508, 21.964], [6.051, 7.034, 21.77], [6.218, 1.766, 19.461], [7.568, 5.917, 20.082], [0.627, 2.985, 19.579], [7.214, 1.007, 17.743], [7.802, 0.376, 22.255], [0.8, 5.628, 22.252], [6.62, 1.314, 14.631], [2.75, 5.976, 17.985], [7.8, 1.749, 23.724], [0.802, 0.378, 22.256], [4.601, 9.418, 16.245], [7.802, 5.625, 22.253], [9.554, 7.033, 21.77], [6.05, 8.291, 23.352], [2.551, 9.762, 21.965], [9.731, 0.406, 18.144], [2.464, 8.478, 17.951], [4.384, 4.667, 17.884], [0.262, 4.204, 12.044], [8.386, 5.898, 16.465], [5.891, 7.795, 16.204], [1.302, 8.404, 15.552], [2.164, 7.154, 16.66], [8.927, 7.825, 13.967], [3.722, 7.155, 15.726], [7.794, 1.784, 13.079], [7.793, 8.604, 16.341], [6.113, 2.14, 16.308], [2.342, 0.514, 18.142], [3.112, 8.92, 14.743], [5.949, 6.283, 17.834], [3.964, 0.115, 13.96], [10.081, 5.628, 12.736], [9.54, 5.317, 18.679], [0.664, 6.218, 16.794], [0.983, 4.625, 18.239], [7.612, 3.488, 16.675], [8.879, 2.921, 14.197]]}, "structure_after_r2SCAN": {"cell_angstrom": [10.5, 10.5, 29.0], "elements": "Si O Si O O O O O O Si O O O O Si Si O Si O Si O O O O Si O Si Si O O Si O O Si Si Si O O O Si O Si O O O Si Si Si Si O O O O O O O O O O O Si Si O O Si O O Si O O O O Hf O O O O O O O O O O O Hf Hf Hf O Hf O O O O O Hf Hf O O Hf O Hf O O O Hf O O O O Hf Hf O O Hf O O O O Hf Hf O O Hf Hf O O Hf O O Hf O O O Hf Hf O O O Hf O Hf O Hf O O O Zr O O Zr O Al O O Zr O Zr O Zr O O Al O O Zr O O", "tags": "11101010110010101110000110000110000010011010110111100110111000100001110011112122211211121222111221212222121122212221211121121112211112211221222211111111111111111111111", "positions_angstrom": [[4.703, 0.411, 12.55], [0.202, 0.813, 10.353], [2.64, 9.146, 11.728], [9.895, 1.526, 6.146], [7.771, 3.126, 11.592], [2.95, 8.216, 5.424], [3.33, 8.16, 12.821], [3.954, 6.67, 8.848], [8.215, 5.637, 12.526], [0.375, 0.554, 11.969], [7.539, 0.433, 5.377], [5.524, 9.154, 5.348], [2.3, 8.268, 10.438], [8.316, 4.594, 7.789], [6.685, 9.162, 10.923], [4.426, 3.384, 8.671], [3.093, 3.751, 12.304], [6.979, 5.274, 8.522], [1.928, 2.687, 10.29], [0.412, 2.685, 6.689], [1.203, 8.597, 7.335], [1.874, 0.763, 8.313], [1.94, 2.366, 6.272], [6.393, 6.77, 8.083], [7.858, 7.221, 13.145], [10.326, 4.081, 6.124], [7.068, 9.426, 5.819], [8.041, 10.284, 8.418], [0.317, 2.795, 8.318], [5.574, 8.472, 9.968], [1.634, 3.163, 11.816], [9.375, 7.399, 7.369], [2.1, 6.208, 6.918], [9.219, 7.242, 5.752], [4.06, 9.236, 6.078], [2.875, 1.327, 7.123], [1.222, 1.792, 12.616], [3.12, 4.274, 8.343], [8.546, 5.795, 5.426], [7.234, 4.626, 11.538], [6.137, 10.254, 12.028], [1.636, 7.568, 6.145], [7.471, 8.064, 11.818], [5.764, 4.244, 8.318], [7.34, 5.349, 10.107], [4.586, 3.38, 11.792], [8.265, 1.59, 6.254], [5.111, 7.749, 8.567], [1.036, 7.231, 10.417], [4.618, 3.016, 10.226], [7.661, 10.04, 9.961], [0.289, 7.352, 5.219], [3.415, 0.221, 6.079], [0.494, 6.84, 11.847], [3.622, 10.421, 11.424], [9.588, 9.929, 8.083], [6.638, 7.171, 14.217], [5.068, 2.004, 12.538], [9.387, 0.389, 12.557], [7.849, 1.303, 7.833], [10.303, 8.498, 8.132], [2.657, 5.803, 8.392], [1.503, 5.976, 9.502], [7.112, 9.356, 7.451], [8.732, 4.411, 6.245], [4.313, 8.902, 7.629], [8.168, 8.371, 5.217], [1.044, 1.746, 9.323], [1.241, 9.731, 12.318], [10.356, 8.03, 9.655], [4.19, 2.051, 7.769], [7.878, 3.098, 5.753], [4.628, 9.604, 18.162], [5.682, 4.569, 12.088], [1.485, 5.464, 20.008], [6.485, 8.605, 18.173], [1.292, 3.809, 23.706], [6.291, 3.316, 18.856], [4.793, 3.81, 23.706], [1.293, 9.059, 23.706], [10.045, 1.4, 21.696], [4.791, 0.424, 20.03], [10.472, 5.407, 14.42], [8.293, 9.058, 23.705], [8.49, 9.301, 18.017], [10.043, 7.045, 15.732], [6.491, 7.048, 19.632], [4.794, 9.058, 23.706], [3.119, 6.823, 19.636], [6.544, 9.376, 21.886], [6.542, 1.402, 21.697], [10.044, 9.375, 21.885], [8.435, 7.956, 19.592], [4.685, 8.161, 19.769], [9.728, 3.866, 15.523], [3.042, 7.908, 23.277], [4.79, 6.618, 23.644], [3.348, 3.158, 18.565], [10.044, 2.658, 23.279], [8.559, 2.701, 19.366], [4.794, 5.243, 22.176], [8.296, 3.809, 23.707], [8.296, 6.617, 23.646], [4.795, 1.368, 23.653], [10.102, 6.709, 19.579], [3.043, 4.127, 21.888], [4.826, 5.575, 19.999], [10.276, 7.959, 17.795], [10.044, 4.122, 21.884], [6.544, 2.658, 23.28], [10.044, 7.907, 23.277], [8.276, 0.152, 20.065], [1.294, 6.616, 23.65], [4.795, -0.004, 22.18], [3.038, 6.654, 21.692], [5.328, 0.988, 17.765], [1.294, 1.368, 23.652], [0.653, 3.159, 16.663], [8.11, 4.41, 18.246], [1.281, 9.318, 18.447], [3.045, 1.406, 21.698], [5.294, 3.459, 16.247], [9.993, 1.401, 19.586], [3.044, 2.66, 23.281], [1.305, 0.14, 20.09], [1.28, 7.962, 19.9], [2.892, 1.506, 19.559], [6.545, 4.126, 21.888], [6.544, 6.651, 21.694], [6.7, 1.402, 19.399], [8.058, 5.55, 20.016], [1.095, 2.593, 19.435], [7.665, 0.646, 17.674], [8.295, -0.007, 22.179], [1.293, 5.245, 22.176], [6.853, 1.101, 14.535], [3.202, 5.625, 17.886], [8.294, 1.367, 23.648], [1.295, -0.005, 22.18], [5.052, 9.128, 16.184], [8.296, 5.242, 22.177], [10.047, 6.651, 21.694], [6.544, 7.908, 23.276], [3.045, 9.379, 21.889], [10.2, 0.039, 18.072], [2.939, 8.115, 17.891], [4.855, 4.349, 17.893], [0.414, 4.161, 11.964], [8.832, 5.565, 16.44], [6.288, 7.504, 16.152], [1.699, 8.129, 15.547], [2.594, 6.818, 16.585], [9.229, 7.558, 13.891], [4.127, 6.88, 15.638], [7.95, 1.655, 12.964], [8.229, 8.258, 16.293], [6.548, 1.85, 16.279], [2.808, 0.157, 18.066], [3.487, 8.653, 14.691], [6.41, 5.95, 17.783], [4.161, -0.048, 13.988], [10.239, 5.563, 12.688], [10.023, 4.923, 18.632], [1.09, 5.905, 16.734], [1.441, 4.253, 18.112], [8.115, 3.131, 16.638], [9.059, 2.813, 14.044]]}, "run_times": ["melt and quench of 2 cells with the learned potential PET-MAD, 64 runs (167 atoms): 2,811 to 7,148 s each on 4 vCPUs (AMD EPYC, Intel Xeon).", "r²SCAN relaxation, 128 runs (167 atoms): 130 to 963 s each on 16 vCPUs (AMD EPYC, Intel Xeon).", "HSE06 single point, 4 runs (167 atoms): 444 to 1,041 s each on 16 vCPUs (AMD EPYC, Intel Xeon)."]}